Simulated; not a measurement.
{"formula": "Cr5S6", "space_group": "P-31c", "property": "orbital make-up of the electronic states", "method": {"name": "r²SCAN, with Löwdin's projections of the states", "program": "our DFT code", "known_error": "In our tests on 61 crystals, our DFT code and VASP agreed within 0.05 eV on a centre and 1 point on a share nine times in ten, but another choice of orbitals often changes a share by 10 to 60% of itself, and typically moves a centre by 0.1 eV, or by 0.3 for an early metal's d and 0.7 for a metal's p."}, "notes": ["Our DFT code projects the states on free atoms' orbitals, made orthogonal by Löwdin's method, and our own script averages over energy, so counts and shares are approximate.", "A shell's centre is the mean energy of the middle 80% of its filled states, over all its element's atoms, and its marks are the means around their 10% and 90% points. Its count includes its share of the bonds, so a formally empty shell has one too.", "Energies are from the Fermi level, and states are counted down to −17 eV. A shell may have gaps between its marks, so its centre is a mean and needn't be a level. Weight in a distant band can pull a mark far out, and the centre too.", "Densities of states are of both spins, and are converged to about 5%, except beside narrow peaks and in dips. Those at the Fermi level are averaged over about 0.1 eV, so beside a steep edge they take in its tail.", "The rest of the states lies in shells that aren't named, such as most elements' outer s, or in no orbital, as between the atoms. Most metals' empty p shells aren't projected on, so their neighbours' counts and shares take in part of that weight.", "The remaining notes are on the crystal's structure and ground state.", "Without a U, r²SCAN can turn an insulating sulfide or selenide with moments into a metal, as r²SCAN did GaV₄S₈ in our tests, though most such metals had no gap in HSE06 either.", "r²SCAN can give a metal moments that are too large, or that the real one lacks, and can choose the wrong order.", "r²SCAN's large moments on Cr made several metals' volumes over 5% too large in our tests."], "caution": "The crystal's structure or ground state is in some doubt; see the notes after the results.", "values": {"filled_shells": {"Cr 3d": {"electrons_per_atom": 4.8, "centre_eV": -2.86, "lower_mark_eV": -6.1, "upper_mark_eV": -1.0}, "S 3p": {"electrons_per_atom": 4.7, "centre_eV": -4.57, "lower_mark_eV": -6.5, "upper_mark_eV": -2.2}}, "states_at_the_fermi_level_per_eV_per_atom": 0.49, "mean_states_per_eV_per_atom_in_ranges_from_the_fermi_level": {"−1.5 to 0 eV": 0.31, "−0.3 to 0 eV": 0.54, "0 to 0.3 eV": 0.36, "0 to 1.5 eV": 0.49}, "shares_at_the_fermi_level_percent": {"Cr 3d": 71, "S 3p": 21, "the rest": 9}, "states_at_the_fermi_level_per_eV_per_atom_of_its_element": {"Cr 3d": 0.76, "S 3p": 0.19}}, "structure": {"cell": {"a": 6.026, "c": 11.624}, "sites": [["Cr", "2a", 0, 0, 0.25], ["Cr", "2b", 0, 0, 0], ["Cr", "2c", "1/3", "2/3", 0.25], ["Cr", "4f", "1/3", "2/3", -0.0075], ["S", "12i", 0.0093, 0.3382, 0.1195]], "relaxed_in": "r²SCAN", "starting_structure": "a measured one from the Crystallography Open Database"}, "ground_state": {"method": "r²SCAN", "program": "our DFT code", "energy_above_hull_meV_per_atom": 0, "magnetic_order": "ferrimagnetic"}, "notes_on_the_results": {"notes": ["Within 1.5 eV of the Fermi level the density of states, per eV and atom and averaged over about 0.1 eV, is highest (1.28) at the lower end of that range. Unaveraged, it is under 0.002, as in a gap or a very light band, from about −1.28 to −0.73 eV.", "The remaining notes are on the crystal's structure and ground state.", "The Cr ions lie on a symmetry axis and, by a rough count from the net moment, may have their d level partly filled, and no run started from a Jahn–Teller distortion that alternates from ion to ion. So r²SCAN could have missed a gap that needs such a distortion, or an order of the orbitals or charges."]}, "run_times": {"this_property": ["Our DFT code, r²SCAN single point with density of states (22 atoms, 147 k-points, 1,014-point k-mesh for the density of states, spin-polarised): 73 s on 16 vCPUs (AMD EPYC)."]}}